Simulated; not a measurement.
{"material": "amorphous SiO₂/largely crystalline HfO₂ with an oxide layer of In", "family": "dipole layers between amorphous silica and largely crystalline hafnia", "design": {"dopant": "In", "codopant": null, "share": 50}, "added_cations_1e14_per_cm2": {"In": 7.26}, "method": "Learned potentials made this structure. NEP89 quenched the two films, and PET-MAD relaxed them, and then, with every mass set to 25 u, melted the middle of the stack at 5000 K, held it at 3200 K for 4.5 ps, cooled it to 1400 K in 9 ps and then to 100 K, and relaxed it. r²SCAN in our DFT code at 500 eV (PAW, Γ point, dipole correction) then relaxed it for up to 12 steps, towards 0.12 eV/Å. Atoms tagged 0 stayed where the potentials put them, and those tagged 2 moved as one body. The undoped stacks' and crystalline oxides' values were calculated beforehand in our DFT code, with the same PAW files. A threshold shift is the vacuum step of a blank, which is the same stack with a layer of HfO₂, less this stack's.", "check_against_measurements": {"summary": "This method missed its check against measured shifts twice. At first, against the stack with no layer, only three of La, Al, Y, Mg and Sc had the right sign, where four were asked. The blank was brought in after that, and Ti, Ta, Sr and three lanthanides were tried, the last with Y standing in for them in the melt. Differences between layers were then 0.32 V off (root mean square), where 0.25 was allowed and predicting no change gives 0.44. Against the blank, ten of the 11 shifts were too negative, and two of the three measured as positive weren't reproduced. The most negative shift was about twice the largest reported for it, and for the four new elements with negative measured shifts, differences were no better than predicting none. So the check supports a large change's direction, and not its size. Most measured doses are unknown, and two values are inferred from abstracts. The other elements, and the gap, thickness and energy, are unchecked.", "properties": {"threshold shift": {"bar": "missed, with differences between layers 0.32 V off, where 0.25 was allowed and predicting no change gives 0.44, and two of three measured positive shifts not reproduced", "least_change_taken_as_resolved": "0.75 V"}}}, "limits": "There is no silicon channel, gate metal or fixed charge, and the layer was put at the interface by hand. The potentials have no explicit long-range electrostatics. PET-MAD's energies favour large dipoles more than r²SCAN's do, so it probably exaggerates differences between layers. The slab's free faces can set its gap. The melt's height is fixed by an assumed volume for each oxide, which the added thickness mostly repeats.", "zero_of_the_shifts": "The blank only adds HfO₂ to HfO₂, which should shift nothing, yet its vacuum step lies 0.26 ± 0.05 V from that of the stack with no layer, for an unknown cause. So the zero of these shifts is unsure by about that much, and those from the blank were mostly more negative than the measured ones. This layer's mean shift is negative from the blank and positive from the stack with no layer, so the calculation doesn't show which way it moves a threshold.", "cells": 124, "threshold_shift_V": {"mean": -0.026, "standard_error": 0.066}, "added_thickness_angstrom": {"mean": 2.366, "standard_error": 0.025}, "slab_gap_r2SCAN_plus_HSE06_opening_eV": {"mean": 3.833, "standard_error": 0.043}, "energy_per_cation_from_crystalline_oxide_eV": {"mean": 0.322, "standard_error": 0.033}, "single_cells_shifts_V": [0.64, -1.02, 0.06, -1.43, -0.52, 0.16, -0.99, -0.52, 0.58, -0.12, 0.77, 0.36, 0.33, 0.56, 0.33, 0.35, -2.08, -0.38, 0.72, 0.92, -0.18, 0.7, -0.09, 0.75, -0.07, 0.72, -0.49, -0.56, -0.89, 0.68, 2.64, -0.19, -0.65, 0.44, -0.33, -1.66, 0.53, 0.86, -0.26, 0.69, -0.07, -1.32, 0.49, -0.49, 0.56, 0.1, -0.06, -0.31, -0.14, -1.82, 1.05, 0.36, 0.49, -0.12, 1.19, 1.48, 0.12, 0.25, -0.07, 0.23, 0.72, 0.48, -0.43, 0.05, -1.45, 0.48, 0.02, 0.02, -0.83, -1.53, 0.95, -0.01, -0.36, -0.58, 0.01, -1.04, -0.52, -0.2, -0.18, 0.72, -0.06, 0.1, -0.4, -0.51, 0.18, 0.48, 0.12, -0.81, -0.19, 0.13, 1.54, 0.18, 0.04, 0.54, -0.45, -0.72, -0.29, -0.79, -1.29, -0.21, 0.95, 0.72, 0.15, -0.13, 0.47, -1.1, 1.27, -0.24, 0.13, -0.38, -0.12, 0.81, -0.71, -0.29, 0.71, -0.68, 0.61, -0.51, 0.42, -1.33, 0.2, -0.53, -0.59, -0.32], "report": "Means over 124 cells, each ± its standard error. Learned potentials melted, quenched and relaxed them, and r²SCAN relaxed their middles further.\nLeft out: 3 because the gap was under 0.2 eV; 1 because an atom of the melt reached an outer face.\nThreshold shift from the blank: −0.03 ± 0.07 V. Single cells scatter by 0.73 V, with quartiles of −0.49, −0.03 and +0.48 V.\nThat is a dipole of −0.01 ± 0.02 D for each added cation, counted positive where the hafnia's side is positive.\nFrom the stack with no layer, the shift would be +0.25 ± 0.07 V. The check against measurements didn't settle which zero is better.\nFormal ionic charges on the same atoms, with no electronic screening, would give −0.47 ± 0.34 V from the blank.\nIn 4 of the cells, HSE06 at fixed atoms moves the shift by −0.04 ± 0.02 V. That isn't included.\nNo measured shift was compared for In.\nIn: effective coordination number 4.7, with In–O bonds of 2.12 Å. Of its oxygens, 42% also bind Si and 61% Hf. Its depths have a standard deviation of 1.9 Å.\nAgainst the stack with no layer, Si–O–Si bridges change by −2.5 ± 0.2 a cell, and oxygens on just one Si by +5.2 ± 0.4. Against the blank, whose HfO₂ itself opens about two bridges, they change by −0.5 ± 0.2 and +1.2 ± 0.4.\nCells with an O–O bond: 1.\nThickness added to the stack with no layer: +2.37 ± 0.03 Å. The melt was held 2.50 Å taller, by an assumed 34.4 Å³ for each added cation with its oxygen, so this thickness mostly repeats an input.\nGap of the whole slab: 3.83 ± 0.04 eV, against 5.09 in the blank. It is r²SCAN's mean of 2.78 eV, plus the 1.05 eV that HSE06 adds in 4 of the cells.\nIn r²SCAN the highest filled state lies 95% on O, with 27% in the two unmelted outer layers. In r²SCAN the lowest empty state lies 55% on O, 37% on In, 5% on Hf, with 2% in the two unmelted outer layers. A state's shares are as our DFT code divides it among the atoms, and another division would give other shares.\nEnergy to take in a cation from In₂O₃ (space group 206, relaxed in r²SCAN in VASP): +0.32 ± 0.03 eV. It includes what the fast quench leaves in the glass.\nr²SCAN's root mean square force on the melted atoms was 0.16 eV/Å before it relaxed them. The largest force left in a cell has a median of 0.10 eV/Å, and is at most 2.13.", "run_times": ["melt and quench of 2 cells with the learned potential PET-MAD, 64 runs (164 atoms): 2,241 to 4,167 s each on 4 vCPUs (AMD EPYC, Intel Xeon).", "r²SCAN relaxation in our DFT code, 127 runs (164 atoms): 98 to 1,196 s each on 16 vCPUs (AMD EPYC, Intel Xeon).", "HSE06 single point in our DFT code, 4 runs (164 atoms): 420 to 508 s each on 16 vCPUs (AMD EPYC)."]}